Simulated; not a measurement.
{"formula": "Rb2LiAg3F12", "space_group": "R-3", "property": "band gap", "method": {"name": "HSE06, without phonons or spin–orbit coupling, but for the values that name the coupling", "program": "dft", "known_error": "In our one test on a compound with trivalent Cu, Ag or Au, the mixed-valent AgO, HSE06's gap was a few tenths of an eV narrower than the measured one, though it often overstates other metals' gaps between d levels."}, "notes": ["If this gap lies between the filled and the empty d levels of Ag, excitations within that shell can absorb light far below it.", "Coordinates of k are in the reciprocal axes of the conventional cell."], "values": {"band_gap_eV": 3.66, "gap_type": "indirect", "valence_top_at": "Γ", "conduction_bottom_at": "zone-boundary point k = (0, 0.5, 1)", "least_direct_gap_eV": 3.71, "least_direct_gap_at": "Γ", "band_gap_with_spin_orbit_eV": 3.65}, "structure": {"cell": {"a": 7.619, "c": 16.431}, "sites": [["Rb", "6c", 0, 0, 0.3691], ["Li", "3a", 0, 0, 0], ["Ag", "9d", 0.5, 0, 0.5], ["F", "18f", -0.0036, 0.2122, 0.9275], ["F", "18f", 0.068, 0.5956, 0.9]], "relaxed_in": "r²SCAN", "starting_structure": "a guess, made by putting other elements into another crystal's structure, and relaxing or resizing it with learned potentials"}, "ground_state": {"method": "r²SCAN", "program": "dft", "energy_above_hull_meV_per_atom": 0, "band_gap_eV": 2.04, "magnetic_order": "none"}, "notes_on_the_results": {"notes": ["The gap with spin–orbit coupling is HSE06's, less the 0.01 eV that the coupling takes from the gap in r²SCAN on this structure.", "In hindsight, the test on AgO probably shows no error of HSE06's."]}, "run_times": {"this_property": ["HSE06 single point with band energies (18 atoms, 50 k-points, bands at 2 k-points): 29 s on 16 vCPUs (Intel Xeon).", "r²SCAN+SOC single point with band energies (18 atoms, 50 k-points, with a search for the band edges over many further k-points): 15 s on 16 vCPUs (Intel Xeon).", "Together these used 12 vCPU-minutes.", "Of these, the runs added for a study of the band edges with spin–orbit coupling (methods run: r²SCAN+SOC) used 4.0 vCPU-minutes.", "A calculation may also rest on runs that weren't added for it."]}}